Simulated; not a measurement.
{"formula": "Sc3Au2Hg3", "space_group": "P-62m", "property": "Bader charges", "method": {"name": "r²SCAN, with Bader's analysis of the density", "program": "our DFT code", "known_error": "In our tests on over 100 crystals, our DFT code's and VASP's mean charges of an element differed by 0.01 e in the median, and by about 0.3 e at most, in perchlorates, where our DFT code's match a calculation with all the electrons."}, "notes": ["A Bader charge is not an oxidation state: in a salt it's usually smaller, and in an alloy it also counts how the atoms share the space.", "Our own script averages the atoms' charges, and gives any maximum of the density on a bond between two like atoms of a non-metal or metalloid to those atoms.", "Electrons between the atoms, as in an electride, count as an atom's unless the density has a maximum there.", "The values leave out spin–orbit coupling."], "structure": {"cell": {"a": 7.499, "c": 3.388}, "sites": [["Sc", "3f", 0.4097, 0, 0], ["Au", "2d", "1/3", "2/3", 0.5], ["Hg", "3g", 0.7681, 0, 0.5]], "relaxed_in": "r²SCAN", "starting_structure": "a calculated one from the Alexandria database"}, "values": {"mean_charges_e": {"Sc": 1.63, "Au": -1.45, "Hg": -0.67}, "mean_basin_volumes_Å3": {"Sc": 11.4, "Au": 25.8, "Hg": 26.4}}, "ground_state": {"method": "r²SCAN", "program": "our DFT code", "energy_above_hull_meV_per_atom": 0, "magnetic_order": "none"}, "run_times": {"this_property": ["Our DFT code, r²SCAN single point with Bader charges (8 atoms, 735 k-points): 47 s on 4 vCPUs (Intel Xeon)."]}}